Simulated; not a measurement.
{"series": "Capture at the (-1/-2) level of N_O in β-Ga₂O₃, alone and with a neighbouring defect", "what_changes": "the neighbour", "about": "These values are gathered from the members' own records, and the series may have further members that aren't given here. A pair of members is compared in the methods that have both. The methods disagree on it if two put it in opposite orders, each by more than any stated margin, and it's otherwise too close to tell if one is within that margin. Signs are counted likewise. A percentage is null where the mean size is within the margin. Agreement between methods doesn't show that they're right.", "quantities": [{"quantity": "the level above the valence band, in eV", "methods_and_checks": ["DFT, in supercells of 120 to 224 sites, with the screened hybrid HSE06, r²SCAN with 1/ε∞ of exact exchange (DD-r²SCAN), the middle-range hybrid HISS and plain r²SCAN. Each has its own band edges and its own curves, along the line between the two charges' minima. A small v is a vacancy. HSE06's levels passed their lab check, missing 55 measured ones, mostly in Si, Ge and GaN, by 0.13 eV on average (10% of the gap), while HISS's and r²SCAN's failed it. HSE06's differences within a host missed by 0.14 eV, nearly their own mean size, its only three in oxides were about 0.4 eV too shallow, and no gate oxide or silicon nitride was checked."], "members": [{"member": "Li_Ga–N_O", "note": "It lies on site 2 of Ga's 2 kinds (6 O at a mean 2.00 Å in the crystal) and site 3 of O's 3 kinds (3 Ga at a mean 1.87 Å in the crystal). -1 is never the stable charge. Its own record has further notes.", "HSE06": 2.49, "DD-r²SCAN": 2.9, "HISS": 2.98, "r²SCAN": 1.44}, {"member": "Ca_Ga–N_O", "note": "It lies on site 2 of Ga's 2 kinds (6 O at a mean 2.00 Å in the crystal) and site 2 of O's 3 kinds (4 Ga at a mean 2.01 Å in the crystal). Its own record has further notes.", "HSE06": 2.9, "DD-r²SCAN": 3.76, "HISS": 3.63, "r²SCAN": 2.1}], "agreement": {"margin": 0.03, "all methods": {"on_each_member's_sign": {"agree": 2, "disagree": 0}, "on_each_pair's_order": {"agree": 1, "disagree": 0}}, "DD-r²SCAN against HSE06": {"on_each_member's_sign": {"agree": 2, "disagree": 0}, "on_each_pair's_order": {"agree": 1, "disagree": 0}, "mean_difference": 0.635, "mean_absolute_difference_as_percent_of_the_mean_size": 23.6, "mean_absolute_difference_in_changes_between_members_as_percent_of_their_mean_size": 109.8}, "HISS against HSE06": {"on_each_member's_sign": {"agree": 2, "disagree": 0}, "on_each_pair's_order": {"agree": 1, "disagree": 0}, "mean_difference": 0.61, "mean_absolute_difference_as_percent_of_the_mean_size": 22.6, "mean_absolute_difference_in_changes_between_members_as_percent_of_their_mean_size": 58.5}, "r²SCAN against HSE06": {"on_each_member's_sign": {"agree": 2, "disagree": 0}, "on_each_pair's_order": {"agree": 1, "disagree": 0}, "mean_difference": -0.925, "mean_absolute_difference_as_percent_of_the_mean_size": 34.3, "mean_absolute_difference_in_changes_between_members_as_percent_of_their_mean_size": 61.0}}}, {"quantity": "the mean of the two charges' relaxation energies, in eV", "methods_and_checks": ["DFT, in supercells of 120 to 224 sites, with the screened hybrid HSE06, r²SCAN with 1/ε∞ of exact exchange (DD-r²SCAN), the middle-range hybrid HISS and plain r²SCAN. Each has its own band edges and its own curves, along the line between the two charges' minima. A small v is a vacancy. These missed their lab check: 20 in HSE06, mostly in GaN, were too large by 0.17 eV on average (53% of their mean), as an offset and not a factor, though changes within a host were good to 28%."], "members": [{"member": "Li_Ga–N_O", "note": "It lies on site 2 of Ga's 2 kinds (6 O at a mean 2.00 Å in the crystal) and site 3 of O's 3 kinds (3 Ga at a mean 1.87 Å in the crystal). -1 is never the stable charge. Its own record has further notes. HSE06's, DD-r²SCAN's, HISS's and r²SCAN's rest on an extended curve.", "HSE06": 2.9, "DD-r²SCAN": 3.2, "HISS": 3.46}, {"member": "Ca_Ga–N_O", "note": "It lies on site 2 of Ga's 2 kinds (6 O at a mean 2.00 Å in the crystal) and site 2 of O's 3 kinds (4 Ga at a mean 2.01 Å in the crystal). Its own record has further notes.", "HSE06": 1.09, "DD-r²SCAN": 1.15, "HISS": 1.19, "r²SCAN": 1.0}]}, {"quantity": "the classical barrier to capturing an electron, in eV, where the level is in the gap and the curves give one under 2.5", "methods_and_checks": ["DFT, in supercells of 120 to 224 sites, with the screened hybrid HSE06, r²SCAN with 1/ε∞ of exact exchange (DD-r²SCAN), the middle-range hybrid HISS and plain r²SCAN. Each has its own band edges and its own curves, along the line between the two charges' minima. A small v is a vacancy. These missed their lab check: half of 16 in HSE06 were 0.12 to 2.3 eV where the measured activation energy is under 0.09, so a high one doesn't show that the real capture is slow."], "members": [{"member": "Li_Ga–N_O", "note": "It lies on site 2 of Ga's 2 kinds (6 O at a mean 2.00 Å in the crystal) and site 3 of O's 3 kinds (3 Ga at a mean 1.87 Å in the crystal). -1 is never the stable charge. Its own record has further notes."}, {"member": "Ca_Ga–N_O", "note": "It lies on site 2 of Ga's 2 kinds (6 O at a mean 2.00 Å in the crystal) and site 2 of O's 3 kinds (4 Ga at a mean 2.01 Å in the crystal). Its own record has further notes.", "HSE06": 0.01, "DD-r²SCAN": 0.08, "HISS": 0.07, "r²SCAN": 0.0}]}, {"quantity": "the classical barrier to capturing a hole, in eV, where the level is in the gap and the curves give one under 2.5", "methods_and_checks": ["DFT, in supercells of 120 to 224 sites, with the screened hybrid HSE06, r²SCAN with 1/ε∞ of exact exchange (DD-r²SCAN), the middle-range hybrid HISS and plain r²SCAN. Each has its own band edges and its own curves, along the line between the two charges' minima. A small v is a vacancy. These missed their lab check: half of 16 in HSE06 were 0.12 to 2.3 eV where the measured activation energy is under 0.09, so a high one doesn't show that the real capture is slow."], "members": [{"member": "Li_Ga–N_O", "note": "It lies on site 2 of Ga's 2 kinds (6 O at a mean 2.00 Å in the crystal) and site 3 of O's 3 kinds (3 Ga at a mean 1.87 Å in the crystal). -1 is never the stable charge. Its own record has further notes. HSE06's is not found, as the level stops moving.", "r²SCAN": 0.01}, {"member": "Ca_Ga–N_O", "note": "It lies on site 2 of Ga's 2 kinds (6 O at a mean 2.00 Å in the crystal) and site 2 of O's 3 kinds (4 Ga at a mean 2.01 Å in the crystal). Its own record has further notes. r²SCAN's rests on an extended curve."}]}]}